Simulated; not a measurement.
{"formula": "Ti2Ru3Ga", "space_group": "P-3m1", "property": "Mössbauer parameters", "of": {"nucleus": "99Ru"}, "method": {"name": "r²SCAN", "program": "dft", "known_error": "In our tests its isomer shifts missed 11 measured ones by 0.06 mm/s on average, of a range of 1.9."}, "notes": ["The parameters are for atoms at rest. Velocities are for the γ ray of 89.4 keV. The coupling is eQVzz, for the excited level's tabulated quadrupole moment Q of +231 mb (Stone, IAEA, INDC(NDS)-0833, 2021). A site's number counts its element's sites in the structure's order.", "The isomer shift is against Ru metal, from the density at the nucleus by a straight line that is fitted to the measured shifts of 11 sites. Four of those are complex ions, which we calculated in salts of our own choice. We haven't compared this nucleus's calculated couplings with measured ones."], "values": {"sites": {"Ru1": {"isomer_shift_mm_per_s": -0.23, "quadrupole_coupling_mm_per_s": 0.34, "Vzz_1e21_V_per_m2": 4.35, "asymmetry": 0, "Vzz_axis": "along c (towards a neighbouring Ti)"}, "Ru2": {"isomer_shift_mm_per_s": -0.36, "quadrupole_coupling_mm_per_s": 0.13, "Vzz_1e21_V_per_m2": 1.69, "asymmetry": 0, "Vzz_axis": "along c (along its bonds to Ga and Ti)"}, "Ru3": {"isomer_shift_mm_per_s": -0.08, "quadrupole_coupling_mm_per_s": -0.14, "Vzz_1e21_V_per_m2": -1.84, "asymmetry": 0, "Vzz_axis": "along c (along its bonds to Ga and Ti)"}}, "mean_isomer_shift_mm_per_s": -0.23}, "structure": {"cell": {"a": 4.306, "c": 10.503}, "sites": [["Ti", "1a", 0, 0, 0], ["Ti", "1b", 0, 0, 0.5], ["Ti", "2d", "1/3", "2/3", 0.176], ["Ru", "2c", 0, 0, 0.2468], ["Ru", "2d", "1/3", "2/3", 0.4182], ["Ru", "2d", "1/3", "2/3", 0.9176], ["Ga", "2d", "1/3", "2/3", 0.6666]], "relaxed_in": "r²SCAN", "starting_structure": "a guess, made by putting other elements into another crystal's structure, and relaxing or resizing it with learned potentials"}, "ground_state": {"method": "r²SCAN", "program": "dft", "energy_above_hull_meV_per_atom": 0, "magnetic_order": "none"}, "notes_on_the_results": {"notes": ["By Löwdin's projections, Ru1's d orbitals hold 7.47 electrons, and dxy + dx²−y² − (dxz + dyz)/2 − dz² is +0.05, with z along the axis of Vzz; Ru2's d orbitals hold 7.48 electrons, and dxy + dx²−y² − (dxz + dyz)/2 − dz² is +0.01, with z along the axis of Vzz; Ru3's d orbitals hold 7.43 electrons, and dxy + dx²−y² − (dxz + dyz)/2 − dz² is −0.01, with z along the axis of Vzz. These counts move charge from anions to cations, so they compare only between sites with like neighbours, and to about 0.03 electron. A positive imbalance makes Vzz more positive, but uneven p orbitals, which aren't counted, often outweigh it."]}, "run_times": {"this_property": ["r²SCAN single point with electric field gradients (12 atoms, 1,125 k-points): 9 s on 16 vCPUs (AMD EPYC).", "r²SCAN single point with electric field gradients (12 atoms, 576 k-points): 25 s on 4 vCPUs (AMD EPYC).", "r²SCAN single point (12 atoms, 576 k-points): 35 s on 4 vCPUs (AMD EPYC).", "Together these used 6.4 vCPU-minutes."]}}